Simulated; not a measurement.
{"formula": "MgZn11Ga", "space_group": "C2/m", "property": "relaxed structure and formation energy", "method": {"name": "r²SCAN", "program": "dft", "known_error": "On alloys and other crystals with few anions or none in our tests, it missed measured formation enthalpies by 0.05 eV per atom and volumes by 1.5% on average. Its competing phases and elements may have used any of our builds. Put on one zero, their energies agreed within 0.13 meV per atom in nine of ten, but about one magnetic run in fifty ended in another state."}, "notes": ["A learned potential took the relaxation's first steps, and DFT finished it. No distortion of lower symmetry was looked for, except any that an order of spins or orbitals brings, so the crystal may be unstable against one.", "The hull is built from a list of measured and predicted phases of these elements, in the same method. Most of those were relaxed by a learned potential and then loosely by DFT, which in a few left the potential's cell as it was.", "The states at the Fermi level are averaged over about 0.1 eV.", "A label such as Zn1 counts that element's sites, in the structure's order.", "The formation energy is relative to hcp Mg, hcp Zn and α-Ga.", "Our list of phases has no other structure of this formula, so none was compared."], "structure": {"cell": {"a": 5.189, "b": 12.301, "c": 6.704, "beta": 112.18}, "sites": [["Mg", "2a", 0, 0, 0], ["Zn", "2c", 0, 0, 0.5], ["Zn", "4e", 0.25, 0.25, 0], ["Zn", "8j", 0.1119, 0.3908, 0.2157], ["Zn", "8j", 0.1628, 0.1778, 0.3513], ["Ga", "2d", 0, 0.5, 0.5]], "relaxed_in": "r²SCAN", "before_relaxation": {"source": "a calculated one from the Alexandria database", "space_group": "C2/m", "cell": {"a": 5.406, "b": 12.345, "c": 6.82, "beta": 112.92}, "sites": [["Mg", "2a", 0, 0, 0], ["Zn", "2c", 0, 0, 0.5], ["Zn", "4e", 0.25, 0.25, 0], ["Zn", "8j", 0.1129, 0.3906, 0.2155], ["Zn", "8j", 0.1629, 0.1768, 0.3481], ["Ga", "2d", 0, 0.5, 0.5]]}}, "values": {"formation_energy_eV_per_atom": 0.019, "energy_above_hull_meV_per_atom": 61, "cohesive_energy_eV_per_atom": 1.58, "band_gap_eV": 0.0, "states_at_fermi_level_per_eV_per_atom": 0.24, "unenhanced_sommerfeld_coefficient_mJ_per_K2_per_mol_of_atoms": 0.58, "density_g_per_cm3": 6.82, "volume_Å3_per_atom": 15.24, "magnetic_order": "none", "dimensions_of_bonding": 3, "is_polar": false, "nearest_neighbours_Å": {"Zn–Zn": 2.53, "Zn–Ga": 2.57, "Mg–Zn": 3.09}, "neighbours": {"Mg": "18 Zn at 3.09 to 3.35 Å and 2 Ga at 3.38 Å", "Zn1": "8 Zn (4 at 2.57 and 4 at 2.67 Å), 2 Ga at 2.59 Å and 2 Mg at 3.35 Å [icosahedron]", "Zn2": "10 Zn at 2.53 to 2.71 Å and 2 Mg at 3.34 Å [icosahedron]", "Zn3": "9 Zn at 2.53 to 2.93 Å, 1 Ga at 2.57 Å and 2 Mg at 3.19 and 3.24 Å [distorted icosahedron]", "Zn4": "11 Zn at 2.57 to 3.14 Å, 1 Ga at 2.74 Å and 1 Mg at 3.09 Å", "Ga": "10 Zn (4 at 2.57, 2 at 2.59 and 4 at 2.74 Å) and 2 Mg at 3.38 Å [icosahedron]"}, "lowest_mixture_of_other_formulas": [{"formula": "Mg2Zn11", "space_group": "Pm-3", "share_of_atoms": 0.5, "formation_energy_eV_per_atom": -0.084, "structure_is_from": "the Materials Project"}, {"formula": "Zn", "share_of_atoms": 0.423}, {"formula": "Ga", "share_of_atoms": 0.077}], "energy_above_that_mixture_meV_per_atom": 61}, "notes_on_the_results": {"notes": ["No lower state came from starting with parallel spins."]}, "run_times": {"relaxation_and_ground_state": ["The learned potential PET-MAD, first guess at the structure, which DFT may not use (13 atoms): 22 s on 4 vCPUs (AMD EPYC).", "r²SCAN single point, 2 runs (13 atoms): 18 s (48 k-points, spin-polarised) and 18 s (192 k-points, light settings) on 4 vCPUs (AMD EPYC).", "r²SCAN single point, 2 runs (13 atoms, 192 k-points, spin-polarised, light settings): 12 to 13 s each on 16 vCPUs (AMD EPYC).", "r²SCAN relaxation, 3 runs (13 atoms): from 16 s (240 k-points, 6 steps) to 25 s (450 k-points, 5 steps) on 16 vCPUs (AMD EPYC), summing to 57 s.", "r²SCAN single point with band energies (13 atoms, 240 k-points, bands at 338 k-points): 18 s on 16 vCPUs (AMD EPYC).", "Together these used 31 vCPU-minutes."]}}